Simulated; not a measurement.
{"formula": "Cs2CuPuI6", "space_group": "C2/m", "property": "band gap", "method": {"name": "HSE06, without phonons or spin–orbit coupling", "program": "dft", "known_error": "We have no test on such magnets, and in our tests on four magnetic dioxides of actinides HSE06 missed the measured gap by 0.3 eV on average."}, "notes": ["Whether the gap is direct is judged in the zone of the magnetic cell, which is twice as large as the crystal's primitive cell and folds its bands.", "Spin–orbit coupling, which is left out, splits a partly filled f shell, and may change this gap markedly.", "The remaining notes are on the crystal's structure and ground state.", "r²SCAN binds monovalent Cu in halides too weakly against divalent Cu and the metal, by 0.3 to 0.5 eV for each Cu atom in our tests against measurement. So it makes the real CuCl, CuBr and CuI unstable, and halides with less Cu too stable.", "A partly filled 5f shell has several states in r²SCAN, and a calculation can end in one that is up to 0.1 eV per atom above the lowest, with another gap and another ranking of the magnetic orders. An order of the 5f electrons can distort a crystal far more here than it really does: in our tests it strained a cubic one by 3.5%.", "r²SCAN puts the filled 5f levels of plutonium too high and the empty ones too low, so the real gap may be much wider than r²SCAN's, as it was by 1.5 to 2 eV in our tests of three dioxides.", "r²SCAN+rVV10 can choose the wrong magnetic order, or give one to a crystal that really has none."], "caution": "The crystal's structure or ground state is in some doubt; see the notes after the results.", "values": {"band_gap_eV": 2.57, "gap_type": "indirect, but nearly direct", "least_direct_gap_eV": 2.59, "band_gap_with_spin_orbit_eV": null}, "structure": {"cell": {"a": 13.94, "b": 8.462, "c": 7.134, "beta": 92.78}, "sites": [["Cs", "4i", 0.3522, 0, 0.2329], ["Cu", "2a", 0, 0, 0], ["Pu", "2c", 0, 0, 0.5], ["I", "4i", 0.1533, 0, 0.8266], ["I", "8j", 0.1045, 0.2592, 0.2877]], "relaxed_in": "r²SCAN+rVV10", "starting_structure": "a calculated one from the Alexandria database"}, "ground_state": {"method": "r²SCAN+rVV10", "program": "dft", "energy_above_hull_meV_per_atom": 29, "band_gap_eV": 0.93, "band_gap_with_spin_orbit_eV": 0.82, "magnetic_order": "antiferromagnetic", "kind_of_order_is_decided_in_this_method": false}, "notes_on_the_results": {"notes": ["HSE06 with spin–orbit coupling isn't set up here for magnets. The change that the coupling makes in r²SCAN+rVV10 would leave a gap of 2.46 eV, but what it does to this partly filled shell there needn't hold in HSE06.", "The remaining notes are on the crystal's structure and ground state.", "The crystal's relaxation began in space group P-3m1 with 10 atoms in the primitive cell, and didn't keep that symmetry.", "The ground state's moments on plutonium are the spins alone, without the orbital moments that spin–orbit coupling brings. The real moments on plutonium, and their order, may be quite different, or they may vanish.", "The magnetic order is undecided, since the lowest states are too close to rank with confidence.", "The gap depends on the order: in r²SCAN+rVV10 and on the same k-points, another state, with a net moment of 5.0 μB per formula unit, has a gap that is 0.05 eV narrower.", "The ground state's band edges weren't searched for again with spin–orbit coupling, so its gap with that may be too wide."]}, "run_times": {"this_property": ["HSE06 single point with band energies, 2 runs (20 atoms, 12 k-points, bands at 7 k-points, spin-polarised): 19 to 33 min each on 32 vCPUs (Intel Xeon).", "PBEsol+U single point, 2 runs (20 atoms, 4 k-points, spin-polarised): 43 to 81 s each on 4 vCPUs (Intel Xeon).", "PBEsol+U search for the lowest filling of the orbitals (20 atoms, 4 k-points, spin-polarised, light settings): 2.8 min on 4 vCPUs (Intel Xeon).", "Together these used 28 vCPU-hours."]}}